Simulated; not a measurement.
{"material": "amorphous W₅₂Ni₃₇Al₁₁", "nominal_atomic_percent": {"Al": 11.0, "Ni": 37.0, "W": 52.0}, "how_its_cells_were_made": "The learned potential PET-MAD-S 1.6 cooled 6 melts of about 100 atoms (starting temperature 2700 to 3100 K) at 30 to 34 K/ps, with its pressure corrected to DFT's, to 45% of their starting temperature, and then to 300 K in a few ps. VASP, in r²SCAN at one k-point, without spin, then relaxed each glass's atoms and volume at 0 K. So fast a quench leaves more disorder than a real glass has, and the composition may really crystallise or unmix.", "cell": "Number 1 of 5. One cell's values scatter about the glass's.", "atoms_in_the_cell": {"Al": 12, "Ni": 37, "W": 53}, "structure": {"method": "A learned potential's quench, relaxed in r²SCAN by VASP.", "cubic_cell_side_angstrom": 11.236, "positions_angstrom": {"Al": [[0.26, 5.33, 5.56], [5.55, 5.0, 6.02], [10.13, 5.57, 3.3], [3.01, 0.44, 0.42], [9.7, 10.29, 4.55], [1.85, 3.13, 8.72], [8.06, 1.54, 9.7], [9.24, 1.57, 2.27], [5.61, 3.47, 10.8], [5.52, 10.65, 9.88], [2.97, 1.76, 6.9], [8.74, 4.78, 5.4]], "Ni": [[0.77, 1.24, 7.98], [8.47, 8.48, 1.03], [9.53, 7.98, 3.12], [10.86, 9.8, 6.69], [4.77, 9.96, 0.82], [1.17, 1.42, 10.34], [6.46, 8.44, 8.86], [7.77, 8.81, 4.72], [8.52, 3.88, 3.01], [0.48, 7.1, 4.02], [7.66, 10.85, 5.91], [3.42, 2.74, 10.46], [4.21, 9.41, 8.26], [9.56, 10.46, 1.65], [6.52, 8.69, 11.15], [5.2, 1.28, 0.18], [2.15, 11.11, 2.58], [1.94, 1.97, 3.73], [7.21, 11.01, 8.21], [1.11, 7.65, 6.3], [5.72, 1.74, 8.94], [3.51, 4.17, 7.22], [0.63, 10.85, 0.62], [5.64, 10.12, 4.71], [6.75, 3.7, 4.67], [10.6, 5.72, 10.25], [1.7, 3.47, 5.69], [2.56, 7.66, 8.12], [7.71, 0.08, 3.47], [7.96, 2.71, 0.59], [11.16, 0.42, 3.18], [5.41, 2.69, 6.81], [5.6, 4.23, 8.57], [6.15, 8.95, 6.65], [3.31, 0.66, 9.06], [9.98, 1.13, 11.2], [7.43, 6.87, 5.94]], "W": [[8.2, 4.48, 10.04], [8.59, 8.88, 7.53], [10.9, 3.04, 3.97], [3.01, 5.92, 5.55], [2.74, 7.15, 3.24], [3.35, 0.19, 4.91], [6.73, 9.28, 2.53], [2.44, 8.64, 1.0], [1.41, 4.24, 11.12], [4.73, 5.12, 3.37], [7.99, 3.05, 7.41], [8.6, 7.39, 9.83], [4.02, 2.99, 4.57], [0.86, 2.07, 1.48], [4.8, 6.91, 7.65], [6.12, 1.31, 5.01], [5.2, 7.39, 1.69], [8.91, 6.16, 1.0], [9.85, 7.55, 5.66], [6.02, 6.22, 10.44], [3.54, 8.74, 5.85], [2.09, 9.72, 9.85], [7.24, 0.1, 0.89], [7.43, 6.47, 3.35], [6.54, 4.88, 1.48], [1.69, 4.6, 3.14], [1.61, 6.94, 10.33], [1.99, 10.32, 7.29], [0.34, 9.14, 2.42], [10.29, 3.9, 1.08], [10.91, 10.71, 9.35], [3.48, 5.61, 0.9], [0.44, 0.9, 5.58], [8.74, 1.96, 5.0], [5.02, 0.04, 7.02], [4.18, 8.02, 10.3], [3.52, 5.34, 9.42], [10.8, 8.51, 11.21], [1.09, 5.52, 8.12], [9.75, 5.62, 7.82], [8.54, 10.06, 10.17], [1.25, 9.65, 4.72], [10.45, 3.15, 9.54], [7.26, 5.91, 8.01], [0.52, 6.42, 1.45], [4.92, 0.5, 2.69], [5.37, 7.46, 4.64], [9.47, 0.61, 7.31], [10.61, 3.14, 6.84], [11.04, 8.06, 8.56], [3.67, 2.95, 1.78], [3.91, 9.41, 3.14], [6.39, 2.48, 2.51]]}}, "density": {"method": "The volume that VASP's r²SCAN gave after the learned potential's quench.", "known_error": "Against 31 measured amorphous metals it was 3% high on average, and its root-mean-square error in a change was 9%.", "g_per_cm3": 14.3}, "resistivity": {"method": "Calculated by the Kubo–Greenwood formula, in r²SCAN without spin, by our plane-wave PAW DFT code, at 500 eV on a shifted 3×3×3 mesh. The formula's delta function is broadened to a half-width of 0.1 eV at 1/e of its height. The conductivity is averaged over the axes. The structure is VASP's relaxed one, with no thermal motion, so the temperature enters only by the Fermi function. Spin–orbit coupling, localisation beyond the cell, and a real sample's impurities, voids and surfaces are left out.", "known_error": "It narrowly missed our bar on 93 measured amorphous metals with under 40% of Mn, Fe and Co. It was about 10% low on average, and the root-mean-square error of the logarithm was 26% (32% among films), against 53% for one constant. By a split made afterwards, the 71 that are based on transition metals give 21% against 28%, with 83% of clearly different pairs in the right order, where our bar is 85%. All ten that measure over 300 µΩ cm came out at 0.4 to 0.7 of that. Only one of the 93 held nitrogen, and none was a boride or phosphide of an early transition metal.", "at_300_k_microohm_cm": 137.0, "at_other_broadenings_microohm_cm": {"0.05 eV": 142.0, "0.2 eV": 136.0, "0.4 eV": 134.0}, "notes_on_the_results": {"cautions": ["Among the checked alloys that were calculated at 100 to 200 µΩ cm, one constant did as well as this method (22%), so a small difference from another such alloy may not be real."]}}, "density_of_states": {"method": "Our sums over the same levels, in r²SCAN without spin, by our plane-wave PAW DFT code, each broadened by exp(−x²/s²) with s = 0.15 eV, and counting both spins.", "known_error": "It wasn't checked against measurements. A measured Sommerfeld coefficient is larger than the bare one, by the electrons' coupling to vibrations and spins.", "at_the_fermi_level_per_ev_and_atom": 0.7}, "run_times": ["r²SCAN ground state and Kubo–Greenwood sums in our DFT code (102 atoms): 308 s on 16 vCPUs (AMD EPYC)."]}